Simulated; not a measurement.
{"formula": "TbNiGe2", "space_group": "Cmcm", "property": "electric field gradients and quadrupole couplings", "method": {"name": "r²SCAN", "program": "our DFT code", "known_error": "In our tests on 74 crystals, 83 quadrupole couplings of various elements lay typically 10% from the measured ones, and within 25% four times in five, though small ones can be far off."}, "notes": ["The gradients are for atoms at rest. Vzz is the tensor's principal value of largest size. A coupling is the size of eQVzz/h, for the isotope's tabulated quadrupole moment Q (Stone, IAEA, INDC(NDS)-0833, 2021). A site's number counts its element's sites in the structure's order.", "The gradient at Ni is less sure than the known error says. In our repeats of gradients over 0.3 × 10²¹ V/m² that passed our other checks, our DFT code's and VASP's sizes differed by over a quarter at 17 of 48 sites of Ni and 12 of 44 of Ir, against 4% of all others.", "In our tests on five metals of lanthanides with 4f in the core, each relaxed in both codes, our DFT code's and VASP's gradients at atoms other than the lanthanide and Pt differed by up to a quarter, and small ones and their asymmetries by more.", "Any hyperfine field from the 4f moments of Tb is left out.", "The remaining notes are on the crystal's structure and ground state.", "Tb is calculated as trivalent, with its 4f electrons held in the core, so their moment and levels are left out. Its PAW file is pslibrary's, regenerated with an added f projector that was set by agreement with VASP."], "caution": "Some of these results are doubtful; see the notes after them.", "values": {"sites": {"Tb": {"Vzz_1e21_V_per_m2": null}, "Ni": {"Vzz_1e21_V_per_m2": -0.98, "asymmetry": 0.26, "isotope": "61Ni", "quadrupole_coupling_size_MHz": 3.84, "highest_NQR_line_MHz": 1.94}, "Ge1": {"Vzz_1e21_V_per_m2": 8.02, "asymmetry": 0.26, "Vzz_axis": "along c", "isotope": "73Ge", "quadrupole_coupling_size_MHz": 38.0, "highest_NQR_line_MHz": 6.3}, "Ge2": {"Vzz_1e21_V_per_m2": -9.61, "asymmetry": 0.05, "Vzz_axis": "along b", "isotope": "73Ge", "quadrupole_coupling_size_MHz": 45.5, "highest_NQR_line_MHz": 7.59}}}, "structure": {"cell": {"a": 4.098, "b": 16.622, "c": 4.131}, "sites": [["Tb", "4c", 0, 0.1084, 0.25], ["Ni", "4c", 0, 0.3207, 0.25], ["Ge", "4c", 0, 0.4582, 0.25], ["Ge", "4c", 0, 0.7491, 0.25]], "relaxed_in": "r²SCAN", "starting_structure": "a measured one from the Crystallography Open Database"}, "ground_state": {"method": "r²SCAN", "program": "our DFT code", "energy_above_hull_meV_per_atom": 0, "magnetic_order_without_4f_moments": "none"}, "notes_on_the_results": {"notes": ["In 10²¹ V/m², Vzz comes out as +5.34 (asymmetry 0.27) at Tb. That isn't given as a value, since the 4f electrons are frozen as a round shell, which leaves out their own gradient.", "By Löwdin's projections, Ge1's p orbital along the axis of Vzz holds 0.88 electrons, and the two across it 1.07 each on average; Ge2's p orbital along the axis of Vzz holds 1.16 electrons, and the two across it 0.93 each on average. These counts move charge from anions to cations, so they compare only between sites with like neighbours, and to about 0.03 electron. In our tests such counts followed large changes of a gradient, but not always those of about 10%.", "At Ni, a coarser mesh of k-points may change the gradient by up to a quarter, or by 0.04 × 10²¹ V/m² where it is small.", "The remaining notes are on the crystal's structure and ground state.", "Learned potentials relaxed some other structures of this formula and put them higher, and DFT didn't calculate them, so one may still be lower."]}, "run_times": {"this_property": ["Our DFT code, r²SCAN single point with electric field gradients, 2 runs (8 atoms): 16 s (1,404 k-points) and 30 s (2,750 k-points) on 16 vCPUs (AMD EPYC).", "Our DFT code, r²SCAN single point (8 atoms, 576 k-points): 27 s on 4 vCPUs (AMD EPYC).", "Together these used 14 vCPU-minutes."]}}